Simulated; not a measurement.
{"formula": "Y5Sb4", "space_group": "P6_3/mcm", "property": "electric field gradients and quadrupole couplings", "method": {"name": "r²SCAN+rVV10", "program": "dft", "known_error": "In our tests on 74 crystals, none a known magnet or with a U, 83 quadrupole couplings lay typically 10% from the measured ones, but small ones can be far off, and in four salts with nearly degenerate d orbitals Fe's Mössbauer splittings were mostly 1.6 to 3 times too large."}, "notes": ["The gradients are for atoms at rest. Vzz is the tensor's principal value of largest size. A coupling is the size of eQVzz/h, for the isotope's tabulated quadrupole moment Q (Stone, IAEA, INDC(NDS)-0833, 2021). A site's number counts its element's sites in the structure's order.", "Spin–orbit coupling is left out, which can move the gradients at and beside Sb. In our tests it moved some heavy elements' by next to nothing, and Bi's in Bi₂Se₃ by over half.", "The gradients are those of the magnetic state, whose order, uneven filling of the orbitals or slight distortion can give a site a gradient or an asymmetry that the structure's symmetry forbids. Where it makes a site's atoms differ, the largest is given. An NQR line leaves out the hyperfine field of that order, which would split it."], "caution": "Some of these results are doubtful; see the notes after them.", "values": {"sites": {"Y1": {"Vzz_1e21_V_per_m2": 2.51, "asymmetry": 0.0}, "Y2": {"Vzz_1e21_V_per_m2": -4.6, "asymmetry": 0.48}, "Sb1": {"Vzz_1e21_V_per_m2": 27.9, "asymmetry": 0.0, "Vzz_axis": "along c (towards a neighbouring Sb)", "isotope": "121Sb", "quadrupole_coupling_size_MHz": 367, "highest_NQR_line_MHz": 110}, "Sb2": {"Vzz_1e21_V_per_m2": -4.74, "asymmetry": 0.3, "Vzz_axis": "at right angles to c (towards a neighbouring Y)", "isotope": "121Sb", "quadrupole_coupling_size_MHz": 62.2, "highest_NQR_line_MHz": 18.4}}}, "structure": {"cell": {"a": 9.275, "c": 6.46}, "sites": [["Y", "4d", "1/3", "2/3", 0], ["Y", "6g", 0.2724, 0, 0.25], ["Sb", "2b", 0, 0, 0], ["Sb", "6g", 0.609, 0, 0.25]], "relaxed_in": "r²SCAN+rVV10", "starting_structure": "a calculated one from the Alexandria database"}, "ground_state": {"method": "r²SCAN+rVV10", "program": "dft", "energy_above_hull_meV_per_atom": 117, "magnetic_order": "ferromagnetic", "kind_of_order_is_decided_in_this_method": false}, "notes_on_the_results": {"notes": ["By Löwdin's projections, Sb1's p orbital along the axis of Vzz holds 1.07 electrons, and the two across it 1.33 each on average; Sb2's p orbital along the axis of Vzz holds 1.28 electrons, and the two across it 1.27 each on average. These counts move charge from anions to cations, so they compare only between sites with like neighbours, and to about 0.03 electron. In our tests such counts followed large changes of a gradient, but not always those of about 10%.", "At Y1 and Y2, a coarser mesh of k-points may change the gradient by up to a quarter, or by 0.04 × 10²¹ V/m² where it is small.", "The remaining notes are on the crystal's structure and ground state.", "The magnetic order is undecided, since the lowest states are too close to rank with confidence. DFT often gives a metal weak moments that the real one lacks, so this one's may not be real."]}, "run_times": {"this_property": ["r²SCAN+rVV10 single point with electric field gradients, 2 runs (18 atoms, spin-polarised): 1.8 min (216 k-points) and 3.6 min (490 k-points) on 16 vCPUs (Intel Xeon).", "r²SCAN+rVV10 single point (18 atoms, 288 k-points, spin-polarised): 1.7 min on 16 vCPUs (Intel Xeon).", "Together these used 1.9 vCPU-hours."]}}